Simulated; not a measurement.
{"formula": "Cr3B4", "space_group": "Immm", "property": "shifts of the vibrations at Γ with pressure", "method": {"name": "harmonic modes at Γ, from force constants by displacements in r²SCAN, in cells with 2% less and more volume, with the shape and atoms relaxed, in the same magnetic order", "program": "The DFT code, with our own scripts for the modes and their slopes", "known_error": "In our only test on a metal, Sb, the slope was nearly twice the measured one, while in 14 insulators without moments, half of 62 measured slopes, all under 10 cm⁻¹ per GPa, were met within 0.4."}, "notes": ["A Grüneisen parameter is −d ln ν/d ln V, and a slope is that times the frequency over the bulk modulus, both at zero pressure and 0 K.", "The magnetic order lowers the symmetry, and so splits some lines. Their means are given.", "In our tests, two codes' Grüneisen parameters differed by up to 0.15 for lines above 170 cm⁻¹, and mostly by up to 0.4 for those from 90 to 150, and none under 90 was compared.", "The k-points can move a metal's low modes far: in our tests a denser mesh raised one by half in one metal, and made a large imaginary one real in another.", "The remaining notes are on the crystal's structure and ground state.", "r²SCAN puts the magnetic metals Cr, Fe and Co too low in energy beside many of their compounds, so one that has been made can seem unstable, most of all where that element is among its competing phases.", "r²SCAN can give a metal moments that are too large, or that the real one lacks, and can choose the wrong order."], "caution": "Some of these results are doubtful; see the notes after them.", "structure": {"cell": {"a": 2.913, "b": 3.066, "c": 12.849}, "sites": [["Cr", "2a", 0, 0, 0], ["Cr", "4j", 0.5, 0, 0.1853], ["B", "4i", 0, 0, 0.4337], ["B", "4j", 0.5, 0, 0.3592]], "relaxed_in": "r²SCAN", "starting_structure": "a measured one from the Crystallography Open Database"}, "values": {"highest_mode_slope_cm-1_per_GPa": 5.0, "highest_mode_gruneisen_parameter": 1.15, "least_gruneisen_parameter_of_modes_from_50_cm-1": null, "modes": [{"frequency_cm-1": 223, "symmetry": "B2u", "allowed_in": "infrared", "gruneisen_parameter": 2.11, "slope_cm-1_per_GPa": 2.2, "kinetic_energy_and_motion": "Cr 97%"}, {"frequency_cm-1": 232, "symmetry": "B3g", "allowed_in": "Raman", "gruneisen_parameter": null, "slope_cm-1_per_GPa": null, "kinetic_energy_and_motion": "Cr 86%"}, {"frequency_cm-1": 241, "symmetry": "B3u", "allowed_in": "infrared", "gruneisen_parameter": 1.36, "slope_cm-1_per_GPa": 1.5, "kinetic_energy_and_motion": "Cr 99%"}, {"frequency_cm-1": 264, "symmetry": "B2g", "allowed_in": "Raman", "gruneisen_parameter": 1.17, "slope_cm-1_per_GPa": 1.4, "kinetic_energy_and_motion": "Cr 88%"}, {"frequency_cm-1": 292, "symmetry": "B1u", "allowed_in": "infrared", "gruneisen_parameter": null, "slope_cm-1_per_GPa": null, "kinetic_energy_and_motion": "Cr 98%"}, {"frequency_cm-1": 325, "symmetry": "Ag", "allowed_in": "Raman", "gruneisen_parameter": 1.16, "slope_cm-1_per_GPa": 1.8, "kinetic_energy_and_motion": "Cr 99%"}, {"frequency_cm-1": 478, "symmetry": "B3u", "allowed_in": "infrared", "gruneisen_parameter": 1.47, "slope_cm-1_per_GPa": 3.3, "kinetic_energy_and_motion": "B 78%, Cr 22%"}, {"frequency_cm-1": 492, "symmetry": "B1u", "allowed_in": "infrared", "gruneisen_parameter": null, "slope_cm-1_per_GPa": null, "kinetic_energy_and_motion": "B 77%, Cr 23%"}, {"frequency_cm-1": 503, "symmetry": "B2g", "allowed_in": "Raman", "gruneisen_parameter": 1.28, "slope_cm-1_per_GPa": 3.0, "kinetic_energy_and_motion": "B 88%"}, {"frequency_cm-1": 539, "symmetry": "B3g", "allowed_in": "Raman", "gruneisen_parameter": 1.29, "slope_cm-1_per_GPa": 3.2, "kinetic_energy_and_motion": "B 86%"}, {"frequency_cm-1": 545, "symmetry": "B2u", "allowed_in": "infrared", "gruneisen_parameter": 0.85, "slope_cm-1_per_GPa": 2.2, "kinetic_energy_and_motion": "B 96%"}, {"frequency_cm-1": 555, "symmetry": "B2u", "allowed_in": "infrared", "gruneisen_parameter": 1.5, "slope_cm-1_per_GPa": 3.9, "kinetic_energy_and_motion": "B 79%, Cr 21%"}, {"frequency_cm-1": 565, "symmetry": "Ag", "allowed_in": "Raman", "gruneisen_parameter": 1.53, "slope_cm-1_per_GPa": 4.1, "kinetic_energy_and_motion": "B 100%"}, {"frequency_cm-1": 572, "symmetry": "B3g", "allowed_in": "Raman", "gruneisen_parameter": 0.76, "slope_cm-1_per_GPa": 2.0, "kinetic_energy_and_motion": "B 100%"}, {"frequency_cm-1": 733, "symmetry": "B1u", "allowed_in": "infrared", "gruneisen_parameter": null, "slope_cm-1_per_GPa": null, "kinetic_energy_and_motion": "B 100%; stretches B–B"}, {"frequency_cm-1": 858, "symmetry": "B3u", "allowed_in": "infrared", "gruneisen_parameter": 1.06, "slope_cm-1_per_GPa": 4.2, "kinetic_energy_and_motion": "B 99%; stretches B–B"}, {"frequency_cm-1": 872, "symmetry": "B2g", "allowed_in": "Raman", "gruneisen_parameter": 1.0, "slope_cm-1_per_GPa": 4.1, "kinetic_energy_and_motion": "B 100%; stretches B–B"}, {"frequency_cm-1": 927, "symmetry": "Ag", "allowed_in": "Raman", "gruneisen_parameter": 1.15, "slope_cm-1_per_GPa": 5.0, "kinetic_energy_and_motion": "B 100%; stretches B–B"}], "bulk_modulus_GPa": 213, "percent_change_of_axes_for_1_percent_of_volume": {"a": 0.23, "b": 0.52, "c": 0.25}}, "ground_state": {"method": "r²SCAN", "program": "dft", "energy_above_hull_meV_per_atom": 11, "magnetic_order": "antiferromagnetic"}, "notes_on_the_results": {"notes": ["The lines at 232, 292, 492 and 733 cm⁻¹ move too unevenly on the two sides to have a single slope. Squeezing and stretching give Grüneisen parameters of −0.13 and 0.75 at 232 cm⁻¹; −1.82 and 1.28 at 292 cm⁻¹; −1.09 and 1.49 at 492 cm⁻¹; 0.25 and 0.87 at 733 cm⁻¹. Any other figure for such a line is the mean of the two sides', and counts as no value.", "If it's really a metal, free electrons largely hide the infrared lines.", "A separate calculation of its harmonic spectrum, by frozen waves, found no imaginary mode at its own wavevectors.", "The remaining notes are on the crystal's structure and ground state.", "In its magnetic order, a distortion strains the crystal by up to 0.5%, which is averaged out in the structure that is given."]}, "run_times": {"this_property": ["r²SCAN relaxation in a fixed cell, 9 runs (14 atoms, 756 k-points, spin-polarised): from 19 s (3 steps) to 39 s (4 steps) on 16 vCPUs (AMD EPYC), summing to 3.9 min.", "r²SCAN finite-difference Γ-point phonons with their ground state, 3 runs (14 atoms, 756 k-points, spin-polarised): 30 to 44 min each on 16 vCPUs (AMD EPYC), summing to 1.8 h.", "Together these used 30 vCPU-hours."]}}